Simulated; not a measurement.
{"formula": "S2ICl", "space_group": "P-1", "property": "spin–orbit splittings at the band edges", "method": {"name": "r²SCAN with spin–orbit coupling", "program": "dft", "known_error": "In our tests on 11 semiconductors with no atom heavier than tellurium, r²SCAN's split-off energies were typically 5% under the measured ones (in Carrier and Wei, arXiv:cond-mat/0403409), while its gaps are usually too narrow, and its spin splittings have had only one test against measurement (Sakano et al., arXiv:1205.3005)."}, "notes": ["The bands, and so the gap, were made self-consistent with spin–orbit coupling, with no atom moved.", "The crystal has an inversion, which with time reversal keeps every level twofold, so no band's spins are split.", "Coordinates of k are in the reciprocal axes of the conventional cell.", "The remaining notes are on the crystal's structure and ground state.", "The gap of a halide in r²SCAN+rVV10 is typically 25 to 35% too narrow, by our tests."], "caution": "The crystal's structure or ground state is in some doubt; see the notes after the results.", "values": {"r²SCAN_gap_without_the_coupling_eV": 1.41, "r²SCAN_gap_with_the_coupling_eV": 1.34, "valence_top_at": "Γ", "conduction_bottom_at": "near k = (−0.2, 0.26, 0.3)", "valence_spin_splitting_meV": 0, "valence_spin_splitting_coefficient_α_eV_Å": 0, "conduction_spin_splitting_meV": 0, "conduction_spin_splitting_coefficient_α_eV_Å": 0}, "structure": {"cell": {"a": 3.959, "b": 7.093, "c": 9.569, "alpha": 106.34, "beta": 103.57, "gamma": 93.44}, "sites": [["S", "2i", 0.222, 0.3057, 0.4865], ["S", "2i", 0.1605, 0.4546, 0.3494], ["I", "1a", 0, 0, 0], ["I", "1e", 0.5, 0.5, 0], ["Cl", "2i", 0.1396, 0.1744, 0.8146]], "relaxed_in": "r²SCAN+rVV10", "starting_structure": "a calculated one from the Alexandria database"}, "ground_state": {"method": "r²SCAN+rVV10", "program": "dft", "energy_above_hull_meV_per_atom": 78, "magnetic_order": "none"}, "notes_on_the_results": {"notes": ["Without the coupling, neither edge is a threefold level that lies clear of the other bands, so no split-off energy is given.", "The remaining notes are on the crystal's structure and ground state.", "Started from a learned potential's guess instead, DFT relaxes the crystal into another form, with space group P-1 and 30.55 Å³ per atom, which is 10 meV per atom lower, and which the energy above the hull doesn't count."]}, "run_times": {"this_property": ["r²SCAN single point (8 atoms, 48 k-points): 10 s on 4 vCPUs (Intel Xeon).", "r²SCAN single point (8 atoms, 192 k-points): 11 s on 16 vCPUs (Intel Xeon).", "r²SCAN single point with band energies (8 atoms, 48 k-points, bands at 141 k-points): 7 s on 16 vCPUs (Intel Xeon).", "r²SCAN single point with band energies, 2 runs (8 atoms, 48 k-points): 10 s (bands at 30 k-points) and 12 s (bands at 46 k-points) on 4 vCPUs (Intel Xeon).", "r²SCAN+SOC single point with band energies (8 atoms, 48 k-points, with a search for the band edges over many further k-points): 9 s on 16 vCPUs (AMD EPYC).", "Together these used 9.3 vCPU-minutes."]}}